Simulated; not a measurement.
{"formula": "MgHfPd4Zn2", "space_group": "P4/mmm", "property": "electric field gradients and quadrupole couplings", "method": {"name": "r²SCAN", "program": "our DFT code", "known_error": "In our tests on 74 crystals, 83 quadrupole couplings of various elements lay typically 10% from the measured ones, and within 25% four times in five, though small ones can be far off."}, "notes": ["The gradients are for atoms at rest. Vzz is the tensor's principal value of largest size. A coupling is the size of eQVzz/h, for the isotope's tabulated quadrupole moment Q (Stone, IAEA, INDC(NDS)-0833, 2021). A site's number counts its element's sites in the structure's order.", "Spin–orbit coupling is left out, which can move the gradients at and beside Hf. In our tests it moved some heavy elements' by next to nothing, and Bi's in Bi₂Se₃ by over half.", "The gradient at Pd is what is left of large parts that cancel. In our repeats of gradients over 0.3 × 10²¹ V/m² that passed our other checks, our DFT code's and VASP's sizes differed by over a quarter at 3 of 36 sites of Pd and 12 of 55 of Pt."], "caution": "Some of these results are doubtful; see the notes after them.", "values": {"sites": {"Mg": {"Vzz_1e21_V_per_m2": 0.21, "asymmetry": 0.0, "isotope": "25Mg", "quadrupole_coupling_size_MHz": 1.0, "highest_NQR_line_MHz": 0.301}, "Hf": {"Vzz_1e21_V_per_m2": 6.72, "asymmetry": 0.0, "isotope": "177Hf", "quadrupole_coupling_size_MHz": 548, "highest_NQR_line_MHz": 117}, "Pd": {"Vzz_1e21_V_per_m2": 4.81, "asymmetry": 0.27, "isotope": "105Pd", "quadrupole_coupling_size_MHz": 76.8, "highest_NQR_line_MHz": 22.7}, "Zn1": {"Vzz_1e21_V_per_m2": 1.6, "asymmetry": 0.0, "Vzz_axis": "along c (towards a neighbouring Mg)", "isotope": "67Zn", "quadrupole_coupling_size_MHz": 4.71, "highest_NQR_line_MHz": 1.41}, "Zn2": {"Vzz_1e21_V_per_m2": 2.11, "asymmetry": 0.0, "Vzz_axis": "along c (towards a neighbouring Hf)", "isotope": "67Zn", "quadrupole_coupling_size_MHz": 6.24, "highest_NQR_line_MHz": 1.87}}}, "structure": {"cell": {"a": 4.549, "c": 5.95}, "sites": [["Mg", "1a", 0, 0, 0], ["Hf", "1d", 0.5, 0.5, 0.5], ["Pd", "4i", 0, 0.5, 0.2449], ["Zn", "1b", 0, 0, 0.5], ["Zn", "1c", 0.5, 0.5, 0]], "relaxed_in": "r²SCAN", "starting_structure": "a calculated one from the Open Quantum Materials Database"}, "ground_state": {"method": "r²SCAN", "program": "our DFT code", "energy_above_hull_meV_per_atom": 14, "magnetic_order": "none"}, "notes_on_the_results": {"notes": ["At Mg, Hf and Pd, a coarser mesh of k-points may change the gradient by up to a quarter, or by 0.04 × 10²¹ V/m² where it is small."]}, "run_times": {"this_property": ["Our DFT code, r²SCAN single point with electric field gradients (8 atoms, 3,200 k-points): 18 s on 16 vCPUs (AMD EPYC).", "Our DFT code, r²SCAN single point with electric field gradients (8 atoms, 1,536 k-points): 39 s on 4 vCPUs (AMD EPYC).", "Together these used 7.4 vCPU-minutes."]}}